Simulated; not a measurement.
{"formula": "Cs3K2AgCl6", "space_group": "C2/m", "property": "relaxed structure and formation energy", "method": {"name": "r²SCAN+rVV10", "program": "dft"}, "notes": ["The hull is built from a list of measured and predicted phases of these elements, in the same method. Most of those were relaxed by a learned potential and then loosely by DFT, which in a few left the potential's cell as it was.", "In our tests the cohesive energies of 22 transition metals missed by 0.4 eV per atom on average, and a compound carries its elements' errors in proportion.", "A label such as Cs1 counts that element's sites, in the structure's order.", "The formation energy is relative to bcc Cs, bcc K, fcc Ag and Cl₂ molecules.", "Our list of phases has no other structure of this formula, so none was compared.", "r²SCAN+rVV10 puts Cu's and Ag's filled d levels too high, so such a compound's gap is typically 1 to 2 eV too narrow, and can close."], "caution": "Some of these results are doubtful; see the notes after them.", "values": {"formation_energy_eV_per_atom": -1.982, "energy_above_hull_meV_per_atom": 67, "cohesive_energy_eV_per_atom": 3.25, "band_gap_eV": 3.71, "gap_is_direct": true, "least_direct_gap_eV": 3.71, "density_g_per_cm3": 3.35, "volume_Å3_per_atom": 32.94, "magnetic_order": "none", "dimensions_of_bonding": 3, "is_polar": false, "nearest_neighbours_Å": {"Ag–Cl": 2.85, "K–Cl": 3.11, "Cs–Cl": 3.36}, "neighbours": {"Cs1": "6 Cl (4 at 3.36 and 2 at 3.48 Å) [CsCl₆ octahedron, angles 76 to 104°]", "Cs2": "6 Cl (2 at 3.36, 2 at 3.37 and 2 at 3.50 Å) [CsCl₆ octahedron, angles 77 to 100°]", "K": "6 Cl at 3.11 Å [KCl₆ octahedron, angles 78 to 97°]", "Ag": "6 Cl (4 at 2.85 and 2 at 2.96 Å) [AgCl₆ octahedron, angles 87 to 93°]", "Cl1": "1 Ag at 2.96 Å, 2 K at 3.11 Å and 3 Cs (2 at 3.36 and 1 at 3.48 Å)", "Cl2": "1 Ag at 2.85 Å, 2 K at 3.11 Å and 3 Cs (1 at 3.36, 1 at 3.37 and 1 at 3.50 Å)"}, "lowest_mixture_of_other_formulas": [{"formula": "CsCl", "space_group": "Pm-3m", "share_of_atoms": 0.333, "formation_energy_eV_per_atom": -2.341, "structure_is_from": "the Materials Project"}, {"formula": "KCl", "space_group": "Fm-3m", "share_of_atoms": 0.333, "formation_energy_eV_per_atom": -2.288, "structure_is_from": "the Materials Project"}, {"formula": "CsAgCl2", "space_group": "Cmcm", "share_of_atoms": 0.333, "formation_energy_eV_per_atom": -1.518, "structure_is_from": "the Materials Project"}], "energy_above_that_mixture_meV_per_atom": 67}, "structure": {"cell": {"a": 7.8, "b": 13.383, "c": 8.009, "beta": 108.98}, "sites": [["Cs", "2a", 0, 0, 0], ["Cs", "4g", 0, 0.3264, 0], ["K", "4h", 0, 0.1646, 0.5], ["Ag", "2d", 0, 0.5, 0.5], ["Cl", "4i", 0.2575, 0, 0.7176], ["Cl", "8j", 0.2783, 0.1546, 0.2961]], "relaxed_in": "r²SCAN+rVV10", "before_relaxation": {"source": "a calculated one from the Alexandria database", "space_group": "C2/m", "cell": {"a": 7.939, "b": 14.485, "c": 8.104, "beta": 107.7}, "sites": [["Cs", "2a", 0, 0, 0], ["Cs", "4g", 0, 0.3403, 0], ["K", "4h", 0, 0.176, 0.5], ["Ag", "2d", 0, 0.5, 0.5], ["Cl", "4i", 0.2846, 0, 0.6737], ["Cl", "8j", 0.2404, 0.1708, 0.2617]]}}, "notes_on_the_results": {"notes": ["DFT reaches this structure both by itself and after a learned potential has taken the relaxation's first steps. No distortion of lower symmetry was looked for, except any that an order of spins or orbitals brings, so the crystal may be unstable against one.", "The crystal's relaxation moved far from the starting structure.", "No moments survive from a start with parallel spins.", "The band gap is direct, at Γ."], "on_the_method": {"known_error": "On compounds with a large volume per atom in our tests, it missed measured formation enthalpies by 0.06 eV per atom and volumes by 1.7% on average. Its competing phases and elements may have used any of our builds. Put on one zero, their energies agreed within 0.13 meV per atom in nine of ten, but about one magnetic run in fifty ended in another state."}}, "run_times": {"relaxation_and_ground_state": ["The learned potential PET-MAD, first guess at the structure, which DFT may not use (12 atoms): 11 s on 4 vCPUs (Intel Xeon).", "r²SCAN+rVV10 single point, 2 runs (12 atoms, 3×3×3 k-mesh, spin-polarised): 15 to 25 s each on 4 vCPUs (Intel Xeon).", "r²SCAN+rVV10 single point (12 atoms, 96 k-points): 8 s on 16 vCPUs (Intel Xeon).", "r²SCAN+rVV10 relaxation, 3 runs (12 atoms): from 6 s (3×3×3 k-mesh, 2 steps) to 13 s (20 k-points, 7 steps) on 16 vCPUs (Intel Xeon), summing to 27 s.", "r²SCAN+rVV10 single point with band energies (12 atoms, 3×3×3 k-mesh, bands at 80 k-points): 10 s on 16 vCPUs (Intel Xeon).", "r²SCAN+rVV10 single point with band energies (12 atoms, 3×3×3 k-mesh, bands at 5 k-points): 14 s on 4 vCPUs (Intel Xeon).", "Together these used 16 vCPU-minutes."]}}